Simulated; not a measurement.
{"formula": "Sr2CuGa3", "space_group": "Fmmm", "property": "orbital make-up of the electronic states", "method": {"name": "r²SCAN, with Löwdin's projections of the states", "program": "our DFT code", "known_error": "In our tests on 61 crystals, our DFT code and VASP agreed within 0.05 eV on a centre and 1 point on a share nine times in ten, but another choice of orbitals often changes a share by 10 to 60% of itself, and typically moves a centre by 0.1 eV, or by 0.3 for an early metal's d and 0.7 for a metal's p."}, "notes": ["Our DFT code projects the states on free atoms' orbitals, made orthogonal by Löwdin's method, and our own script averages over energy, so counts and shares are approximate.", "A shell's centre is the mean energy of the middle 80% of its filled states, over all its element's atoms, and its marks are the means around their 10% and 90% points. Its count includes its share of the bonds, so a formally empty shell has one too.", "Energies are from the Fermi level, and states are counted down to −12 eV, or −17 for Ga 4s and Ga 4p. A shell may have gaps between its marks, so its centre is a mean and needn't be a level. Weight in a distant band can pull a mark far out, and the centre too.", "Densities of states are of both spins, and are converged to about 5%, except beside narrow peaks and in dips. Those at the Fermi level are averaged over about 0.1 eV, so beside a steep edge they take in its tail.", "The rest of the states lies in shells that aren't named, such as most elements' outer s, or in no orbital, as between the atoms. Most metals' empty p shells aren't projected on, so their neighbours' counts and shares take in part of that weight.", "The empty d shell of Sr is projected on for the shares, and not for the counts.", "The d shell of Sr is wide enough to take in part of the neighbours' states, so its weight at the Fermi level can be too high."], "caution": "The crystal's structure or ground state is in some doubt; see the notes after the results.", "structure": {"cell": {"a": 8.959, "b": 8.747, "c": 15.129}, "sites": [["Sr", "8f", 0.25, 0.25, 0.25], ["Sr", "8g", 0.2415, 0, 0], ["Cu", "8i", 0, 0, 0.1668], ["Ga", "8i", 0, 0, 0.331], ["Ga", "16m", 0, 0.2497, 0.0849]], "relaxed_in": "r²SCAN", "starting_structure": "a calculated one from the Alexandria database"}, "values": {"filled_shells": {"Cu 3d": {"electrons_per_atom": 9.8, "centre_eV": -2.86, "lower_mark_eV": -3.2, "upper_mark_eV": -2.4}, "Ga 4s": {"electrons_per_atom": 1.3, "centre_eV": -6.16, "lower_mark_eV": -8.2, "upper_mark_eV": -2.2}, "Ga 4p": {"electrons_per_atom": 2.7, "centre_eV": -1.94, "lower_mark_eV": -5.7, "upper_mark_eV": -0.3}}, "states_at_the_fermi_level_per_eV_per_atom": 0.4, "mean_states_per_eV_per_atom_in_ranges_from_the_fermi_level": {"−1.5 to 0 eV": 0.57, "−0.3 to 0 eV": 0.52, "0 to 0.3 eV": 0.51, "0 to 1.5 eV": 0.45}, "shares_at_the_fermi_level_percent": {"Ga 4p": 62, "Sr 4d": 24, "Ga 4s": 4, "Cu 3d": 3, "the rest": 7}, "states_at_the_fermi_level_per_eV_per_atom_of_its_element": {"Sr 4d": 0.29, "Cu 3d": 0.078, "Ga 4s": 0.028, "Ga 4p": 0.49}}, "ground_state": {"method": "r²SCAN", "program": "our DFT code", "energy_above_hull_meV_per_atom": 48, "magnetic_order": "antiferromagnetic"}, "notes_on_the_results": {"notes": ["Within 1.5 eV of the Fermi level the density of states, per eV and atom and averaged over about 0.1 eV, is highest (0.72) at −0.35 eV. It stays above half of that from −1.88 to +0.93 eV, which reaches beyond those 1.5 eV. Within 1.5 eV of the Fermi level it is lowest (0.30) at +1.05 eV.", "The remaining notes are on the crystal's structure and ground state.", "Only some starts reach its moments, and DFT often gives such a metal moments that the real one lacks, so this one's may not be real."]}, "run_times": {"this_property": ["Our DFT code, r²SCAN single point with density of states, 2 runs (24 atoms, 100 k-points, 648-point k-mesh for the density of states, spin-polarised): 4.8 to 5.2 min each on 16 vCPUs (Intel Xeon).", "Of these, the runs added for the analysis of the shells (methods run: r²SCAN) used 77 vCPU-minutes.", "Of these, the runs added for the analysis of the Fermi level (methods run: r²SCAN) used 84 vCPU-minutes.", "A calculation may also rest on runs that weren't added for it."]}}